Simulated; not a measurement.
{"formula": "BaIn(BF4)F2", "space_group": "P1", "property": "large polarons", "method": {"name": "r²SCAN, by Fröhlich's model and Feynman's solution of it, from the band masses, the Born charges and the vibrations at Γ", "program": "dft", "known_error": "In our tests on six simple semiconductors and halides, the electrons' coupling lay within 20% of the value that follows from measurements in five (listed by Devreese, arXiv:cond-mat/0004497) and was half of it in CuCl (whose measured phonon we took from memory), and holes, edges of d or f bands and compounds of Pb, Bi or Po weren't tested."}, "notes": ["Spin–orbit coupling is left out. Where an edge is made of the levels of In, other than s levels, it can change that carrier's mass severalfold, and the other values change with the mass.", "Masses are in electron masses, at the polar phonons' energy from each band edge, and α is the Fröhlich coupling. The model leaves out short-range forces, which can trap a carrier whatever its α.", "Here k is in the reciprocal vectors of the cell that is given.", "The remaining notes are on the crystal's structure and ground state.", "The gap of a halide in r²SCAN is typically 25 to 35% too narrow, by our tests."], "caution": "Some of these results are doubtful; see the notes after them.", "structure": {"cell": {"a": 4.511, "b": 4.8, "c": 7.401, "alpha": 70.74, "beta": 73.52, "gamma": 90.17}, "sites": [["Ba", "1a", 0, 0, 0], ["In", "1a", 0.63, 0.7345, 0.6176], ["B", "1a", 0.2752, 0.3627, 0.2911], ["F", "1a", 0.1318, 0.5813, 0.8339], ["F", "1a", 0.2669, 0.202, 0.4864], ["F", "1a", 0.3943, 0.6591, 0.2364], ["F", "1a", 0.4608, 0.2396, 0.1544], ["F", "1a", 0.589, 1.0221, 0.8134], ["F", "1a", 0.9752, 0.361, 0.2693]], "relaxed_in": "r²SCAN", "starting_structure": "a calculated one from the Alexandria database"}, "values": {"electron_frohlich_coupling": 5.43, "electron_polaron_binding_meV": 199, "electron_polaron_mass_m_e": null, "hole_frohlich_coupling": 14.5, "hole_polaron_binding_meV": null, "hole_polaron_mass_m_e": null, "mean_longitudinal_polar_phonon_meV": 34}, "ground_state": {"method": "r²SCAN", "program": "dft", "energy_above_hull_meV_per_atom": 52, "magnetic_order": "none"}, "notes_on_the_results": {"notes": ["ε∞ is 2.56 and ε₀ is 8.74, and 1/ε∞ − 1/ε₀, as a mean over directions, is 0.275. The longitudinal polar modes that screen most lie between 16 and 130 meV. One mean stands for them only roughly.", "Electrons, at the zone-boundary point k = (0, 0, 0.5): the conductivity mass is 0.85, and α uses ⟨√m⟩² = 0.86. Summed over the polar modes, α is 5.43, and with a mean phonon of 34 meV the length √(ħ/2mω) is 11.5 Å. The polaron is bound by 199 meV, and its mass is 4.4. With the band's anisotropy, the coupling is taken to add to the polaron's mass as α = 5.53 would in a round band. The polaron's mass counts as no value, since at so strong a coupling it rises steeply with any error in α, and the carrier may trap itself.", "Holes, at the zone-boundary point k = (0.5, −0.5, 0): the conductivity mass is 4.9, and α uses ⟨√m⟩² = 6.2. Summed over the polar modes, α is 14.51, and with a mean phonon of 34 meV the length √(ħ/2mω) is 4.3 Å. The polaron is bound by 847 meV, and its mass is 8100. With the band's anisotropy, the coupling is taken to add to the polaron's mass as α = 17.70 would in a round band. By direction and band, the masses run from about 3.2 to 36 or more, so one mass stands for them only roughly. The polaron's binding and mass count as no value, since so strongly coupled a carrier may well trap itself and hop, which a large polaron's model doesn't describe.", "The remaining notes are on the crystal's structure and ground state.", "The crystal's relaxation moved far from the starting structure."]}, "run_times": {"this_property": ["r²SCAN DFPT Γ-point phonons, permittivity and Born charges with their ground state (9 atoms, 72 k-points, further k-points of its own for the field's response): 46 s on 16 vCPUs (Intel Xeon).", "r²SCAN single point with band energies, 2 runs (9 atoms, 72 k-points, bands at 189 k-points): 4 s each on 16 vCPUs (AMD EPYC).", "r²SCAN single point with band energies (9 atoms, 72 k-points, bands at 8 k-points): 15 s on 4 vCPUs (Intel Xeon).", "Together these used 15 vCPU-minutes."]}}